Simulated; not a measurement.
{"material": "amorphous SiO₂/largely crystalline HfO₂ with an oxide layer of 50% Dy and 50% Y", "family": "dipole layers between amorphous silica and largely crystalline hafnia", "design": {"dopant": "Dy", "codopant": "Y", "share": 50}, "added_cations_1e14_per_cm2": {"Dy": 3.63, "Y": 3.63}, "method": "Learned potentials made this structure. NEP89 quenched the two films, and PET-MAD relaxed them, and then, with every mass set to 25 u, melted the middle of the stack at 5000 K, held it at 3200 K for 4.5 ps, cooled it to 1400 K in 9 ps and then to 100 K, and relaxed it. r²SCAN in our DFT code at 500 eV (PAW, Γ point, dipole correction) then relaxed it for up to 12 steps, towards 0.12 eV/Å. Atoms tagged 0 stayed where the potentials put them, and those tagged 2 moved as one body. The undoped stacks' and crystalline oxides' values were calculated beforehand in our DFT code, with the same PAW files. A threshold shift is the vacuum step of a blank, which is the same stack with a layer of HfO₂, less this stack's. The learned potential is poor for open 4f shells, so it melted Y in place of Dy, and only the DFT relaxation tells the two apart. There Dy is trivalent, with its 4f electrons held in the core, so their levels are left out of the gap.", "check_against_measurements": "This method missed its check: for six elements, differences between mean shifts were 0.32 V off, where 0.25 was allowed and predicting no change gives 0.44. That supports a large change's direction, and not its size. The other quantities are unchecked. Measured with Dy alone, in other stacks: about −0.25 V from a 1 nm cap, of which an unknown share reached the interface (Van Elshocht et al., Journal of Vacuum Science and Technology B 27, 209, 2009). Measured with Y alone, in other stacks: −0.14 V for 0.1 nm of its oxide, and −0.22 V for 0.7 nm (Zheng et al., IEEE Transactions on Electron Devices, 2022).", "limits": "There is no silicon channel, gate metal or fixed charge, and the layer was put at the interface by hand. The potentials have no explicit long-range electrostatics. PET-MAD's energies favour large dipoles more than r²SCAN's do, so it probably exaggerates differences between layers. The slab's free faces can set its gap. The melt's height is fixed by an assumed volume for each oxide, which the added thickness mostly repeats.", "note": "This is one small glass. Its step scatters from glass to glass by 0.6 to 1.2 V, depending on the layer, so only the mean of many is a prediction. A state's shares are as our DFT code divides it among the atoms, and another division would give other shares.", "caution": "Some of these results are doubtful; see the notes after them.", "zero_of_the_shifts": "The blank only adds HfO₂ to HfO₂, which should shift nothing, yet its vacuum step lies 0.26 ± 0.05 V from that of the stack with no layer, for an unknown cause. So the zero of these shifts is unsure by about that much, and those from the blank were mostly more negative than the measured ones.", "threshold_shift_of_all_cells_V": {"mean": -0.301, "standard_error": 0.07, "cells": 128, "mean_from_the_stack_with_no_layer": -0.036}, "r2SCAN": {"vacuum_step_hafnia_less_silica_eV": -1.679, "slab_gap_eV": 3.621, "highest_filled_state_shares": {"O": 0.96, "Si": 0.03, "Hf": 0.0, "Y": 0.0, "Dy": 0.0}, "lowest_empty_state_shares": {"O": 0.4, "Si": 0.0, "Hf": 0.6, "Y": 0.0, "Dy": 0.0}, "threshold_shift_V": 0.508, "largest_force_left_eV_per_angstrom": 0.709, "dopants": {"Dy": {"effective_coordination_number": 5.3, "oxygen_bond_angstrom": 2.265, "share_of_its_oxygens_on_Si": 0.58, "share_of_its_oxygens_on_Hf": 0.47}, "Y": {"effective_coordination_number": 4.78, "oxygen_bond_angstrom": 2.244, "share_of_its_oxygens_on_Si": 0.55, "share_of_its_oxygens_on_Hf": 0.45}}, "Si_O_Si_bridges": 40, "oxygens_on_one_Si": 17, "O_O_bonds": 0}, "structure_from_the_learned_potentials": {"cell_angstrom": [10.5, 10.5, 29.0], "elements": "O O O O O Si Si O O O O O O O Si O O Si O O O Si Si Si Si O O Si O O O Si O Si O O O O O O O Si O O O Si O Si O O Si Si O O Si O Si O O Si Si O O O Si O Si O O Si O Si Hf Hf Hf Hf Hf O O O O Hf O O Hf O Hf Hf Hf O O O O Hf O Hf O O O O O O O O O O O O O O O Hf Hf O Hf O Hf O O O Hf O Hf O O O O Hf O Hf O Hf Hf Hf O O O O O O O O O Hf O O O Y O Dy Dy O O O Y O O Y O O Dy Dy Y O", "tags": "11101111001111100001111010001011000001101101100001000001001011000110000121212121212221212211122211122221221121121221221211112211111121221221221111111111111111111111", "positions_angstrom": [[9.815, 10.054, 15.397], [1.723, 2.031, 15.258], [2.243, 4.736, 9.95], [6.349, 4.383, 5.667], [2.788, 6.19, 12.227], [1.685, 7.391, 11.908], [3.212, 4.928, 11.264], [6.324, 3.66, 16.711], [3.03, 7.819, 6.019], [0.044, 4.913, 8.397], [10.35, 0.383, 9.772], [1.324, 1.29, 17.638], [7.469, 0.488, 10.59], [6.609, 6.211, 9.104], [4.963, 0.412, 12.73], [4.617, 9.996, 6.187], [5.6, 1.878, 5.673], [1.66, 4.864, 8.454], [2.139, 3.711, 7.421], [0.253, 6.676, 11.823], [7.615, 8.474, 11.833], [6.237, 5.018, 10.178], [2.468, 9.041, 9.32], [7.954, 4.515, 5.931], [4.786, 4.059, 16.527], [3.749, 8.804, 8.368], [10.024, 2.492, 7.353], [2.183, 3.877, 5.8], [6.378, 3.337, 9.752], [4.959, 3.397, 7.746], [3.471, 0.958, 12.265], [2.698, 1.547, 16.573], [3.728, 3.622, 5.37], [8.817, 10.15, 6.067], [9.662, 0.844, 5.335], [1.021, 2.878, 5.205], [1.15, 9.013, 8.366], [2.686, 10.495, 9.939], [6.67, 8.806, 9.346], [2.187, 6.271, 7.858], [3.151, 3.729, 12.324], [2.914, 1.328, 10.785], [5.723, 0.973, 8.146], [9.523, 8.348, 9.666], [2.262, 7.976, 10.496], [6.803, 7.678, 8.218], [1.872, 5.429, 5.392], [10.202, 9.527, 8.85], [5.679, 7.827, 7.049], [6.213, 7.783, 14.973], [5.149, 3.364, 6.118], [10.038, 2.383, 5.725], [9.385, 9.998, 7.568], [8.171, 4.303, 7.546], [5.798, 0.552, 6.564], [4.076, 2.15, 9.955], [9.48, 3.697, 8.294], [8.848, 3.365, 5.185], [9.659, 1.862, 12.032], [4.233, 8.568, 6.854], [6.848, 9.53, 10.859], [9.45, 2.956, 9.763], [7.244, 10.468, 6.184], [8.555, 5.945, 5.414], [9.135, 7.288, 6.134], [1.487, 2.122, 10.763], [5.284, 2.359, 8.929], [8.223, 7.359, 7.493], [0.26, 7.228, 6.311], [1.817, 6.752, 6.347], [8.934, 8.699, 5.332], [10.398, 1.754, 10.615], [0.96, 1.396, 23.379], [5.02, 5.042, 19.659], [3.554, 3.146, 22.294], [10.407, 8.378, 19.503], [8.803, 6.646, 22.271], [4.274, 3.202, 20.096], [2.438, 4.895, 21.998], [6.682, 1.726, 18.691], [7.683, 4.897, 21.986], [4.948, 1.336, 19.64], [4.925, 3.15, 23.768], [7.367, 10.141, 23.804], [6.219, 1.395, 23.39], [0.994, 10.174, 19.791], [3.555, 6.648, 22.291], [7.954, 3.22, 17.96], [8.801, 10.146, 22.27], [2.112, 3.144, 23.815], [6.923, 4.649, 19.083], [1.124, 3.167, 19.653], [10.312, 7.311, 15.746], [6.22, 4.896, 23.388], [10.169, 3.146, 23.746], [0.964, 4.894, 23.381], [4.776, 10.171, 14.199], [6.179, 7.0, 19.224], [8.688, 5.422, 14.153], [4.964, 1.402, 21.809], [4.965, 8.396, 21.807], [7.368, 6.646, 23.802], [2.11, 6.647, 23.808], [3.185, 7.765, 15.655], [7.684, 8.396, 21.983], [10.212, 1.4, 21.789], [6.166, 9.992, 19.757], [2.883, 10.408, 16.212], [10.212, 8.4, 21.791], [7.834, 6.292, 16.498], [3.664, 10.149, 20.151], [6.221, 8.394, 23.386], [7.922, 6.432, 18.506], [7.368, 3.147, 23.804], [0.964, 8.397, 23.378], [3.813, 6.627, 20.17], [3.553, 10.149, 22.29], [4.924, 10.149, 23.762], [8.768, 8.411, 18.165], [2.109, 10.147, 23.812], [2.468, 10.036, 18.367], [9.104, 6.668, 20.153], [7.674, 10.348, 18.52], [3.978, 8.621, 17.978], [10.17, 6.647, 23.745], [4.924, 6.648, 23.767], [3.747, 1.217, 18.062], [4.893, 8.396, 19.728], [1.021, 6.481, 19.243], [9.738, 5.369, 15.781], [4.179, 5.007, 17.759], [0.053, 4.802, 19.763], [8.801, 3.147, 22.271], [10.496, 1.512, 19.633], [2.436, 1.399, 21.996], [10.212, 4.895, 21.793], [9.008, 10.142, 20.106], [2.439, 8.4, 21.998], [4.962, 4.901, 21.808], [9.009, 3.336, 16.187], [10.168, 10.152, 23.744], [7.683, 1.396, 21.993], [6.693, 9.666, 16.868], [4.804, 9.0, 15.74], [6.013, 1.636, 12.846], [9.389, 4.939, 18.087], [9.134, 1.344, 18.006], [8.838, 6.933, 11.044], [3.725, 2.84, 16.229], [6.631, 5.741, 14.555], [7.59, 2.335, 11.557], [4.612, 4.874, 15.125], [1.293, 5.026, 15.845], [9.047, 3.091, 20.034], [2.644, 3.916, 14.356], [1.187, 8.571, 17.819], [5.39, 9.81, 11.592], [10.216, 1.552, 15.953], [7.33, 5.051, 11.372], [1.68, 8.498, 13.072], [1.285, 8.899, 15.04], [8.335, 8.483, 15.758], [2.305, 6.586, 17.261], [4.713, 5.19, 10.672]]}, "structure_after_r2SCAN": {"cell_angstrom": [10.5, 10.5, 29.0], "elements": "O O O O O Si Si O O O O O O O Si O O Si O O O Si Si Si Si O O Si O O O Si O Si O O O O O O O Si O O O Si O Si O O Si Si O O Si O Si O O Si Si O O O Si O Si O O Si O Si Hf Hf Hf Hf Hf O O O O Hf O O Hf O Hf Hf Hf O O O O Hf O Hf O O O O O O O O O O O O O O O Hf Hf O Hf O Hf O O O Hf O Hf O O O O Hf O Hf O Hf Hf Hf O O O O O O O O O Hf O O O Y O Dy Dy O O O Y O O Y O O Dy Dy Y O", "tags": "11101111001111100001111010001011000001101101100001000001001011000110000121212121212221212211122211122221221121121221221211112211111121221221221111111111111111111111", "positions_angstrom": [[9.55, 10.136, 14.458], [1.482, 2.153, 14.46], [2.199, 4.588, 9.907], [6.349, 4.383, 5.667], [2.656, 6.004, 12.096], [1.538, 7.155, 11.596], [3.301, 4.926, 11.022], [6.156, 3.766, 15.715], [3.03, 7.819, 6.019], [0.044, 4.913, 8.397], [10.352, 0.413, 9.757], [1.239, 1.364, 16.886], [7.612, 0.571, 10.515], [6.78, 6.222, 9.147], [5.035, 0.567, 12.549], [4.617, 9.996, 6.187], [5.6, 1.878, 5.673], [1.66, 4.864, 8.454], [2.139, 3.711, 7.421], [0.244, 6.251, 11.331], [7.671, 8.654, 11.917], [6.143, 5.048, 10.099], [2.463, 8.954, 9.316], [7.954, 4.515, 5.931], [4.591, 4.113, 15.723], [3.749, 8.804, 8.368], [10.024, 2.492, 7.353], [2.183, 3.877, 5.8], [6.278, 3.366, 9.745], [4.959, 3.397, 7.746], [3.521, 1.055, 12.196], [2.46, 1.623, 15.741], [3.728, 3.622, 5.37], [8.817, 10.15, 6.067], [9.662, 0.844, 5.335], [1.021, 2.878, 5.205], [1.15, 9.013, 8.366], [2.593, 10.338, 10.102], [6.723, 8.803, 9.363], [2.187, 6.271, 7.858], [3.639, 3.678, 11.94], [2.876, 1.28, 10.733], [5.723, 0.973, 8.146], [9.507, 8.412, 9.739], [2.323, 7.72, 10.297], [6.803, 7.678, 8.218], [1.872, 5.429, 5.392], [10.202, 9.527, 8.85], [5.679, 7.827, 7.049], [5.896, 7.59, 14.046], [5.149, 3.364, 6.118], [10.038, 2.383, 5.725], [9.385, 9.998, 7.568], [8.171, 4.303, 7.546], [5.798, 0.552, 6.564], [3.948, 2.029, 9.757], [9.48, 3.697, 8.294], [8.848, 3.365, 5.185], [9.678, 1.892, 12.098], [4.233, 8.568, 6.854], [6.946, 9.637, 10.799], [9.442, 2.968, 9.792], [7.244, 10.468, 6.184], [8.555, 5.945, 5.414], [9.135, 7.288, 6.134], [1.468, 2.105, 10.818], [5.245, 2.337, 8.895], [8.223, 7.359, 7.493], [0.26, 7.228, 6.311], [1.817, 6.752, 6.347], [8.934, 8.699, 5.332], [10.388, 1.751, 10.623], [0.965, 1.471, 22.44], [5.053, 5.119, 18.775], [3.559, 3.221, 21.356], [10.403, 8.419, 18.632], [8.808, 6.721, 21.332], [4.324, 3.254, 19.178], [2.443, 4.97, 21.06], [6.627, 1.765, 17.597], [7.688, 4.972, 21.048], [4.976, 1.399, 18.683], [4.93, 3.225, 22.829], [7.372, 10.215, 22.866], [6.224, 1.47, 22.452], [0.978, 10.238, 18.943], [3.56, 6.723, 21.353], [7.866, 3.291, 16.938], [8.806, 10.221, 21.331], [2.117, 3.219, 22.877], [6.903, 4.698, 18.099], [1.06, 3.246, 18.76], [10.029, 7.494, 15.036], [6.225, 4.971, 22.449], [10.174, 3.221, 22.807], [0.969, 4.968, 22.442], [4.957, 10.326, 13.964], [6.172, 7.028, 18.34], [8.622, 6.034, 13.241], [4.97, 1.477, 20.87], [4.97, 8.471, 20.869], [7.373, 6.721, 22.863], [2.115, 6.721, 22.869], [3.007, 7.785, 14.898], [7.689, 8.47, 21.045], [10.217, 1.474, 20.851], [6.22, 10.069, 18.765], [2.656, 10.508, 15.387], [10.217, 8.475, 20.852], [7.657, 6.332, 15.586], [3.7, 10.208, 19.246], [6.226, 8.468, 22.447], [7.905, 6.566, 17.552], [7.373, 3.222, 22.865], [0.969, 8.472, 22.44], [3.812, 6.72, 19.241], [3.558, 10.224, 21.352], [4.929, 10.224, 22.824], [8.799, 8.459, 17.395], [2.114, 10.222, 22.873], [2.435, 10.127, 17.544], [9.074, 6.67, 19.251], [7.717, 10.364, 17.459], [3.958, 8.66, 17.115], [10.176, 6.722, 22.807], [4.929, 6.723, 22.829], [3.713, 1.254, 17.182], [4.962, 8.486, 18.819], [0.976, 6.532, 18.392], [9.633, 5.582, 14.927], [4.074, 5.043, 16.984], [-0.037, 4.843, 18.815], [8.806, 3.222, 21.332], [10.427, 1.567, 18.608], [2.441, 1.473, 21.057], [10.217, 4.969, 20.854], [8.989, 10.336, 19.133], [2.444, 8.475, 21.059], [4.967, 4.976, 20.869], [8.75, 3.533, 15.026], [10.173, 10.227, 22.806], [7.688, 1.47, 21.054], [6.718, 9.379, 15.992], [4.743, 8.792, 15.057], [6.092, 1.776, 12.676], [9.337, 5.02, 17.08], [9.061, 1.476, 16.906], [8.775, 6.873, 11.048], [3.482, 2.938, 15.466], [6.46, 5.564, 13.821], [7.593, 2.468, 11.414], [4.347, 5.012, 14.412], [1.138, 5.233, 15.131], [8.996, 3.16, 19.052], [2.444, 4.074, 13.684], [1.192, 8.618, 16.976], [5.445, 9.986, 11.383], [9.875, 1.689, 14.528], [6.961, 5.04, 11.51], [1.261, 8.353, 12.578], [1.056, 8.994, 14.548], [8.096, 8.487, 14.331], [2.355, 6.613, 16.563], [4.594, 5.461, 10.216]]}, "notes_on_the_results": {"known_limit": "Where our DFT code holds a lanthanide's 4f shell in the core, it uses pslibrary's PAW files with an added f projector. That projector was set by agreement with VASP, so a repeat in VASP isn't wholly independent. "}, "run_times": ["melt and quench of 2 cells with the learned potential PET-MAD, 64 runs (164 atoms): 2,441 to 5,552 s each on 4 vCPUs (AMD EPYC, Intel Xeon).", "r²SCAN relaxation in our DFT code, 128 runs (164 atoms): 108 to 2,228 s each on 16 vCPUs (AMD EPYC, Intel Xeon).", "HSE06 single point in our DFT code, 4 runs (164 atoms): 458 to 1,429 s each on 16 vCPUs (AMD EPYC, Intel Xeon)."]}